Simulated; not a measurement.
{"formula": "Fr2PaOCl5", "space_group": "I4mm", "property": "refractive index and optical absorption", "method": {"name": "r²SCAN+rVV10 by independent particles, moved to HSE06's gap, without excitons, local fields, phonons or spin–orbit coupling", "program": "dft", "known_error": "In our tests on 54 crystals with direct gaps over 1.2 eV, it missed the refractive index measured below the gap by 3% on average, while Abbe numbers were about a quarter too high, and absorption near the edge was often only half the measured."}, "notes": ["If p, d or f levels of Pa form a band edge, spin–orbit coupling mixes them, which can brighten a weak or forbidden transition, though not one that parity forbids. r²SCAN+rVV10 misplaces the f levels of Pa, so the transitions from or to them are unreliable.", "The onsets share the error of HSE06's gap. In our three tests on gaps that end in an empty f level, HSE06 without spin–orbit coupling lay 0 to 1.1 eV above the measured optical gap.", "Coordinates of k are in the reciprocal axes of the conventional cell.", "The remaining notes are on the crystal's structure and ground state.", "Nearly all the compounds of Fr from which the hull is built are copies of like elements' compounds, so a missing competing phase is likelier than usual.", "Few compounds of Pa have been made, so a missing competing phase is likelier than usual.", "Where empty 5f levels set the gap, that in r²SCAN+rVV10 can be far narrower than a hybrid functional's, and we haven't tested it against measurement.", "With spin–orbit coupling a gap in r²SCAN+rVV10 is usually too narrow, so it needn't be nearer the real one than the gap without."], "caution": "Some of these results are doubtful; see the notes after them.", "values": {"refractive_index_at_long_wavelengths": 1.71, "electronic_permittivity": 2.93, "refractive_index_at_589_nm": 1.74, "refractive_index_at_589_nm_by_polarisation": {"across c": 1.73, "along c": 1.74}, "birefringence_at_long_wavelengths": 0.013, "birefringence_at_589_nm": 0.011, "abbe_number": 43, "onset_of_direct_absorption_at_1_per_μm_eV": 5.46, "onset_above_band_gap_eV": 0.21, "onset_of_direct_absorption_at_10_per_μm_eV": 5.71, "direct_absorption_at_589_nm_per_μm": 0, "efficiency_of_an_ideal_solar_cell_0.5_μm_thick_by_direct_absorption_percent": 0.0}, "structure": {"cell": {"a": 7.483, "c": 10.43}, "sites": [["Fr", "4b", 0, 0.5, 0], ["Pa", "2a", 0, 0, 0.2376], ["O", "2a", 0, 0, 0.0611], ["Cl", "2a", 0, 0, 0.4903], ["Cl", "8c", 0.2511, 0.2511, 0.2507]], "relaxed_in": "r²SCAN+rVV10", "starting_structure": "a guess, made by putting other elements into a known structure and scaling its cell"}, "ground_state": {"method": "r²SCAN+rVV10", "program": "dft", "energy_above_hull_meV_per_atom": 0, "magnetic_order": "none"}, "notes_on_the_results": {"notes": ["Every transition is moved up by 1.58 eV, which makes the least direct gap 5.25 eV, as in HSE06. That is also its band gap.", "The transition across r²SCAN+rVV10's least direct gap, at a point near k = (0.2, 0.2, 1), is forbidden or nearly so: its Kane energy 2|p|²/m is under 0.01 eV. No transition at that point up to 3.0 eV higher has a mean Kane energy of 1 eV.", "The polarisations' onsets lie close together: their spread, from where one reaches 1 per μm to where all do, is 0.04 eV.", "Up to 12 eV, the mean ε₂, smoothed by 0.1 eV, has 6 peaks, of which the lowest in energy and the most prominent are 1.6 at 5.9 eV, 2.1 at 8.0 eV, 2.0 at 9.2 eV and 3.9 at 10.4 eV.", "Spin–orbit coupling, which is left out, narrows the least direct gap by 0.28 eV, and may move the onsets by as much."]}, "run_times": {"this_property": ["HSE06 single point with band energies (9 atoms, 16 k-points, bands at 3 k-points): 83 s on 16 vCPUs (Intel Xeon).", "r²SCAN+rVV10 single point with independent-particle optics, 2 runs (9 atoms, 75 k-points): 54 s (1 k-point for the optics, 37 empty bands) and 5.8 min (63 empty bands, k·p interpolation between the k-points) on 4 vCPUs (Intel Xeon).", "Together these used 49 vCPU-minutes."]}}